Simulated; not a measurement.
{"property": "binding of a point defect to a dislocation", "host": "SiC", "host_structure": "4H", "dislocation": "Frank partial of vacancy type", "burgers_vector": "1/4[0001], 2.52 Å long", "line": "⟨11-20⟩", "fault_plane": "(0001)", "core": "Si core", "form": "a bonding that a classical potential proposed, split or spread over 6 Å", "defect": "B in place of Si", "series": ["Substitutes for Si, and its vacancy, at the Frank partial of vacancy type (Si core) in 4H-SiC, by defect", "B in place of Si at the dislocations of 4H-SiC, by dislocation"], "definition": "The defect's energy in the perfect crystal less that at its best place found at the core, each over the same cell without it, so that a positive value means attraction. The defect is defined by the atoms added and removed, and may take any shape. The main value has the Fermi level at the middle of each method's own gap, and on each side the charge that HSE06 makes stable there, among those found. The cores' own bands keep their filling.", "cell": "A periodic cell of 720 atoms, 12.3 Å long along the line, has two straight dislocations of opposite sign, joined by a ribbon of Frank stacking fault. Each lies 16 Å from the nearest other, and the cell was strained to cancel its mean stress, except along the line. The two cores are chemically unlike. One dislocation takes the defect.", "method": "Plane-wave PAW DFT in our DFT code, at 0 K, with no vibrations or spin–orbit coupling. Every run has a cutoff of 330 eV (the middle of its fade, and below the program's default for many elements) and Gaussian smearing of 0.01 eV. r²SCAN relaxed the structures, at its own lattice. The values in HSE06 and a dielectric-dependent r²SCAN hybrid (15.1% exact exchange, which is 1/ε∞ in r²SCAN) are single points on those. Each supercell's energy follows our DFT code's search for lower electronic states, magnetic ones included. The reference is a perfect supercell of 768 atoms with the same length along the line. Forces are under 0.02 eV/Å, at the k-point (¼, ¼, ¼). Charged cells have Kumagai and Oba's correction, with r²SCAN's static permittivity (a mean of 10.0), and the two cells are aligned by the potential at the atoms farthest from the cores. A charge counts only where our own test finds its carriers bound to the defect, and not spread through the cell or along a core. A carrier that only a hybrid's own relaxation would trap is missed.", "search": "At the core the learned potential PET-MAD made 58 relaxations, from unlike sites and from random leaps. At each charge of the main search another learned potential relaxed 38 starts. DFT relaxed 20 structures: the lowest of those and some sites picked for their strain or bonding, and at other charges its own lowest and some with a bond opened. The perfect crystal was searched likewise, with 9 in DFT.", "known_errors": "This kind of calculation missed its small check against measurements. In Si, r²SCAN binds neutral O 44% and neutral B 90% more strongly than measured, and neutral Au 53% more weakly, though measurements average over sites. A weaker check of sites, mostly against images of nitride alloys, passed with 9 of 10: in eight cases in GaN, AlN and diamond (four from one experiment) r²SCAN puts the solute on the observed side of the core, as its size alone would, and in GaN it picks the dislocation that gathers more Al, but not the one that gathers more Mg. Binding energies in other hosts, and the charge levels, are unchecked. In 15 repeats, a cell with 1.8 times the atoms changed r²SCAN's binding by 0.025 eV (3%) on average, and by up to 0.08 eV (20%) for a charged dopant in GaAs. In 5, a longer line changed it by 0.016 eV (1%) on average. In 29 random cases, two searches from different seeds, one twice as wide and neither with exchanges of atoms, gave main values within 0.05 eV in 25. For a vacancy and an interstitial in SiC they differed by 0.6 and 0.7 eV (19 and 66%). In 6 cases the energy at some charge differed by over 0.1 eV, so the other charges and the levels are less sure. On 67 bindings in 14 semiconductors, r²SCAN in VASP differed by 0.024 eV (2%) on average, and at most by 0.18 eV (43%), for Cu in InP. That leaves out five in which VASP ended in another spin state, and those in which it gave no value. In 58 tests of r²SCAN, PBEsol and RPBE on small cells, these settings gave forces within 0.5% of those at 600 eV with the default cores.", "charge": {"at_the_core": 1, "in_the_perfect_crystal": -1}, "binding_energy_eV": {"r²SCAN": 1.1, "HSE06": 1.3, "dielectric-dependent r²SCAN hybrid": 1.28}, "agreement": "All find attraction. They span 0.20 eV, or 16% of their mean size.", "by_charge": {"+3": {"r²SCAN at the core": "3 C at 1.55–1.60 Å, 0.0 μB, but not stable while the clean core is neutral, so the core itself may hold these carriers", "r²SCAN in the perfect crystal": "not calculated"}, "+2": {"r²SCAN at the core": "3 C at 1.54–1.60 Å, 1.0 μB, but not stable while the clean core is neutral, so the core itself may hold these carriers", "r²SCAN in the perfect crystal": "not calculated"}, "+1": {"r²SCAN at the core": "3 C at 1.59–1.61 Å, 0.0 μB", "r²SCAN in the perfect crystal": "leaves holes in a band"}, "0": {"r²SCAN at the core": "3 C at 1.59 Å, 1.0 μB", "r²SCAN in the perfect crystal": "4 C at 1.75–1.78 Å, 1.0 μB", "binding_eV": {"r²SCAN": 2.47, "HSE06": 2.71}}, "−1": {"r²SCAN at the core": "3 C at 1.60–1.63 Å, 0.0 μB", "r²SCAN in the perfect crystal": "4 C at 1.76–1.78 Å, 0.0 μB", "binding_eV": {"r²SCAN": 1.08, "HSE06": 1.0}}}, "charge_levels": {"about": "Transitions between the charges that count, in eV above the perfect crystal's valence edge, so with no shallow, hydrogen-like ones. HSE06 has only the charges that r²SCAN makes stable in or near its gap, at the core or in the crystal. The core's are given only within the window in which the clean core stays neutral, as judged by the clean array's bands and by opening a bond to trap two carriers.", "r²SCAN": {"crystal's_gap": 2.61, "in_the_perfect_crystal": {"0/−1": 0.11}, "window": [0.57, 1.74], "at_the_core": {"+1/0": 1.12, "0/−1": 1.51}, "binding_eV_with_the_Fermi_level_at_the_window's_ends": [2.57, 1.08]}, "HSE06": {"crystal's_gap": 3.14, "in_the_perfect_crystal": {"0/−1": 0.15}, "window": [0.59, 2.27], "at_the_core": {"+1/0": 1.58, "0/−1": 1.85}, "binding_eV_with_the_Fermi_level_at_the_window's_ends": [3.26, 1.0]}}, "by_place": {"about": "r²SCAN's binding at each unlike place that it relaxed, with the charge −1 there and in the perfect crystal. The crystal has hexagonal and cubic sites, and the reference is the lower, so a place of the other sort includes their difference.", "columns": ["x from the core's middle (Å)", "y", "the clean site's volume (% over the crystal's)", "nearest atoms", "binding (eV)"], "rows": [[-0.3, 1.6, 11.2, "3 C at 1.60–1.63 Å", 1.08], [-3.6, 2.0, 13.7, "3 C at 1.60 Å", 0.96], [0.2, -2.7, 15.4, "3 C + 1 Si at 1.73–2.05 Å", 0.79], [-1.0, -0.8, 12.9, "3 C + 1 Si at 1.73–2.06 Å", 0.49], [-1.4, -5.4, -5.7, "4 C at 1.66–1.79 Å", 0.31], [-8.4, -8.2, 0.4, "4 C at 1.75–1.78 Å", 0.05, "between the dislocations"]]}, "structures_in_r²SCAN": {"about": "Of the main states. Atoms are given in Å from the guest, with z along the line, and at the core y normal to (0001). The crystal's nearest neighbours are 1.89 Å apart. A Löwdin charge depends on its basis, and suits only a comparison of the two places.", "clean_core": {"period_ang": 3.08, "in_6.16_ang_of_line": {"rings_of_3_4_5_or_7_atoms": {"5": 6, "7": 10}, "atoms_without_their_four_usual_neighbours": {"Si bonded to 3 C and 1 Si": 8}}, "shortest_and_longest_bonds_ang": {"Si–C": [1.82, 2.07], "Si–Si": [2.26, 2.51]}, "least_and_greatest_bond_angle_deg": [85, 136]}, "at_the_core": {"ang_from_the_core's_middle": 4.1, "side": "the extra half-plane's (compressed)", "clean_site's_Voronoi_volume_percent_over_the_crystal's": 13.7, "clean_site's_neighbours": {"C": 3, "Si": 1}, "electron's_potential_energy_at_the_clean_site_over_the_far_atoms'_eV": 0.29, "nearest_atoms": "3 C at 1.59–1.61 Å", "ang_off_its_site": 0.51, "host_atoms_that_moved_over_0.3_bonds": 0, "Lowdin_charge_e": 0.19, "moment_added_to_the_cell_muB": 0.0, "charge_correction_eV": 0.08, "atoms": ["B 0.00 0.00 0.00", "C 0.33 1.55 -0.07", "C -0.43 -0.69 -1.38", "C -0.28 -0.69 1.43", "Si -2.13 -0.10 1.51", "Si -2.19 -0.10 -1.54", "Si -0.45 2.31 1.48", "Si -0.47 2.32 -1.60", "Si -0.32 -2.54 1.44", "Si 2.11 2.05 -0.16", "Si 0.44 -0.13 -2.92", "Si -0.35 -2.55 -1.57", "C -3.01 -0.74 -0.01", "Si 0.50 -0.14 3.14", "C -2.21 1.76 1.49", "C -2.23 1.76 -1.60", "Si 3.07 -0.40 1.30", "Si 2.72 -0.38 -1.99"]}, "in_the_perfect_crystal": {"nearest_atoms": "4 C at 1.76–1.78 Å", "ang_off_its_site": 0.0, "host_atoms_that_moved_over_0.3_bonds": 0, "Lowdin_charge_e": 0.1, "moment_added_to_the_cell_muB": 0.0, "charge_correction_eV": 0.08, "atoms": ["B 0.00 0.00 0.00", "C 1.66 -0.59 0.00", "C -0.83 -0.59 -1.44", "C -0.83 -0.59 1.44", "C 0.00 1.78 0.00", "Si 2.62 0.00 -1.51", "Si 2.62 0.00 1.51", "Si -2.62 0.00 1.51", "Si -2.62 0.00 -1.51", "Si 1.75 -2.47 0.00", "Si -0.88 -2.47 -1.52", "Si -0.88 -2.47 1.52", "Si 0.00 0.00 -3.03", "Si 0.00 0.00 3.03", "Si -0.87 2.48 -1.51", "Si 1.74 2.48 0.00", "Si -0.87 2.48 1.51"]}}, "run_times": ["r²SCAN relaxation of the host alone in the dipole's cell, with a search for lower electronic states, in our DFT code (720 atoms): 504 s on 16 vCPUs (AMD EPYC).", "a search of a defect's sites and shapes, with the learned potential PET-MAD, 2 runs (720 to 768 atoms): 223 to 269 s each on 16 vCPUs (AMD EPYC, Intel Xeon).", "r²SCAN relaxation of the defect in the dipole's cell, with a search for lower electronic states, in our DFT code, 20 runs (720 atoms): 24 to 65 s each on one H100.", "relaxations with a learned potential, and not DFT, 8 runs (720 to 768 atoms): 7 to 13 s each on one shared H100.", "r²SCAN relaxation of the host after the guest has left, in the dipole's cell, with a search for lower electronic states, in our DFT code, 5 runs (720 atoms): 31 to 41 s each on one H100.", "HSE06 single point of the defect in the dipole's cell, with a search for lower electronic states, in our DFT code, 4 runs (720 atoms): 42 to 44 s each on one H100.", "HSE06 single point of the host alone in the dipole's cell, with a search for lower electronic states, in our DFT code (720 atoms): 39 s on one H200.", "r²SCAN relaxation of carriers that the clean core traps, in the dipole's cell, with a search for lower electronic states, in our DFT code, 2 runs (720 atoms): 547 to 781 s each on 16 vCPUs (AMD EPYC).", "HSE06 single point of carriers that the clean core traps, in the dipole's cell, with a search for lower electronic states, in our DFT code (720 atoms): 39 s on one H200.", "dielectric-dependent r²SCAN hybrid single point of the defect in the dipole's cell, with a search for lower electronic states, in our DFT code (720 atoms): 57 s on one H100.", "dielectric-dependent r²SCAN hybrid single point of the host alone in the dipole's cell, with a search for lower electronic states, in our DFT code (720 atoms): 57 s on one H200.", "r²SCAN relaxation of the host alone in the perfect supercell, with a search for lower electronic states, in our DFT code (768 atoms): 617 s on 16 vCPUs (AMD EPYC).", "r²SCAN relaxation of the defect in the perfect supercell, with a search for lower electronic states, in our DFT code, 9 runs (768 atoms): 25 to 44 s each on one H100.", "HSE06 single point of the defect in the perfect supercell, with a search for lower electronic states, in our DFT code, 2 runs (768 atoms): 47 to 48 s each on one H100.", "HSE06 single point of the host alone in the perfect supercell, with a search for lower electronic states, in our DFT code (768 atoms): 44 s on one H200.", "dielectric-dependent r²SCAN hybrid single point of the defect in the perfect supercell, with a search for lower electronic states, in our DFT code (768 atoms): 65 s on one H100.", "dielectric-dependent r²SCAN hybrid single point of the host alone in the perfect supercell, with a search for lower electronic states, in our DFT code (768 atoms): 69 s on one H200."]}